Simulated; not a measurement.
{"property": "capture of carriers at a defect's level", "host": "β-Si₃N₄", "formula": "Si3N4", "space_group": "P6_3/m", "defect": "a vacancy of N next to an interstitial H", "symbol": "v_N–H_i", "level": "(-1/-2)", "lies_on": "site 2 of N's 2 kinds (3 Si at a mean 1.74 Å in the crystal)", "method": "Every value is calculated by DFT, and not measured, in our plane-wave PAW DFT code. Each is under its method's name: the screened hybrid HSE06; DD-r²SCAN, which is r²SCAN with a share of 1/ε∞ = 0.248 of unscreened exact exchange; the middle-range hybrid HISS; or plain r²SCAN, whose gap is too narrow. The cell has 168 sites, on r²SCAN's lattice, with one mean-value k-point and smooth cutoffs centred on 480 eV (HSE06 and HISS) and 510 eV (DD-r²SCAN and r²SCAN). Each charge's start came from a search of many sites, shapes and spins in r²SCAN and HSE06, on an earlier build. HSE06 relaxed those starts. To find two states that a downhill path joins, one charge's structure is then given the other charge and relaxed. Each method relaxed both states at those spins, and followed each along the line through the minima, with closed shells kept unpolarised. Lower electronic states were searched for at both minima's structures, and not at the other points. The points take a looser SCF tolerance than the default, which moved a test's energy by under 0.2 meV. Where the carrier leaves its orbital on the defect, the difference of the two curves is extended as a straight line. Levels have Kumagai and Oba's correction (Phys. Rev. B 89, 195205), and count from that method's own band edges. The ions beyond the cell are added, as a second vibration that a point charge displaces, to the relaxation energies, Huang–Rhys factors, light, barriers and cross-sections. Cross-sections follow Alkauskas, Yan and Van de Walle (Phys. Rev. B 90, 075202), on each method's anharmonic curves. All take HSE06's electron–phonon coupling with the bands within 26 meV of the edge, uncorrected for the cell's charge, and a point charge's Sommerfeld factor at HSE06's harmonic mean mass. That analysis is by our own code. There is no spin–orbit coupling, dispersion term, vibrational entropy or narrowing of the gap by vibrations.", "lab_check": {"result": "This kind missed most of the marks that were set before it was compared with measurements. Only its levels passed. The figures are HSE06's, mostly for Si, Ge and GaN, and no gate oxide or silicon nitride was checked.", "levels": "Passed in HSE06 and DD-r²SCAN, and missed in the other two. 55 of 57 were found, and missed by 0.13 eV on average (10% of the gap), and by up to 0.67. DD-r²SCAN's missed by 0.13, HISS's by 0.18 and r²SCAN's by 0.28. Differences within a host missed by 0.14 eV, which is 90% of their mean size, though those over 0.2 eV had the right sign in 93% of pairs. The only three in oxides (Ga₂O₃ and ZnO) were all about 0.4 eV too shallow (34 to 71% of their depth). HSE06's gaps of GaN and AlN are 8% too narrow, and the other hybrids' 5 to 16% too wide. Oxides' gaps may be further off.", "relaxation_energies": "Missed. 20 were too large by 0.17 eV on average (53% of the measured mean), as an offset and not a factor, and the other hybrids' were larger still. In GaN about 0.07 eV of that comes from how the measured ones are defined. Changes within a host were good to 28%, and those over 0.1 eV had the right sign in 96% of pairs. Ten phonon energies were 37% too low, largely as they leave out the ions beyond the cell.", "light": "Missed. All 16 energies were too low, by 0.45 eV on average (17%; DD-r²SCAN's missed by 12% and HISS's by 11%) and by up to 1.3 in ZnO, though changes over 0.2 eV within a host all had the right sign. Ten widths in GaN were within 11% on average, but their order was unreliable.", "cross_sections": "Missed badly. 30 of 44 got a value. The 16 that release under three times their relaxation energy were off by a median factor of 10, and by up to 10⁵. The other 14 were off by a median factor of about 6,000, and by up to 10¹⁰ or more, nearly all too low, as were all 7 at attractive centres.", "barriers": "Missed. The cross-sections' own had a value for only 11, which missed by 0.02 eV on average, or as much as their size. Of the 16 classical barriers on the curves, 8 were under 0.1 eV, and the rest were 0.12 to 2.3 eV. So a high barrier or a small cross-section here doesn't show that the real capture is slow."}, "known_error": "A random sample, of 69 levels of 25 defects, was repeated in HSE06 in a cell about twice as large, at one k-point. In gaps over 2 eV the levels moved by 0.3% of the gap on average, the relaxation energies by 1.5% of their mean and the barriers by 5% of theirs. In narrower gaps those were 1.3%, 7% and 27%, the last mostly in a few cases. Cross-sections typically moved under twofold, but at worst by over 10⁵ (in Ge). By the later, fuller set of those repeats, about one in nine distances between the minima, and one in seven Huang–Rhys factors, moved by 10% or more. Searching 26 crossings in all coordinates changed their barriers by about 20% of their mean, and lowered 5 by over 0.1 eV. In a small cell, VASP's HSE06 repeated 172 sums of the two relaxation energies to 0.3% of their mean in the wider gaps, and to 0.5% in the narrower. In one more it ended in another electronic state, and was 55% higher. A barrier that rests on an extended curve is rough. Searching 61 defects again, with three times the random moves, found a lower state at 7 of their 183 stable charges (4%).", "definitions": "Q is the mass-weighted distance along the straight line from the higher charge's minimum (x = 0) to the lower's (x = 1). A charge's relaxation energy is its energy at the other's structure above its own minimum. Its phonon energy is from the cell's curvature along Q about that minimum, and its Huang–Rhys factor counts the phonons in its relaxation. A barrier on the curves is the least classical energy at which the two states meet, with the carrier at its band's edge. Tunnelling or a crossing off the line can make a real activation energy far lower, and a repulsive centre's field adds to it. Marcus's is (released − λ)²/4λ, for the mean relaxation energy λ, where the two are within twofold. A capture is inverted if it releases more than the final charge's relaxation energy. Light's energies are vertical ones, between the level and that band's edge. They're given where they lie in the gap and both charges keep the carrier on the defect, and don't show that it glows. A width is at half height, for a Gaussian. It takes one vibration along the line for all those in the cell, and so is narrower than they would give wherever soft and stiff ones both take part. A cross-section is for direct capture by many phonons alone, into one final structure, and is the coefficient over √(3kT/m), with the density-of-states mass. It leaves out capture through excited or hydrogen-like states, other vibrations, Auger capture and light, so a real one can be far larger. The carrier is taken to be in its band, though many oxides trap holes by themselves. A host's atom between the sites, with an empty site beside it, has sometimes just swung aside by about 1 Å, with its bonds whole. A small v is a vacancy.", "notes_with_values_in_HSE06_unless_they_name_another_method": ["Some of these results are doubtful; see the notes after them."], "band_gap_eV": {"HSE06": 5.77, "DD-r²SCAN": 6.95, "HISS": 6.62, "r²SCAN": 4.99}, "level_above_valence_band_eV": {"HSE06": 3.31, "DD-r²SCAN": 3.98, "HISS": 3.89, "r²SCAN": 2.77}, "distance_between_the_minima_u½Å": {"HSE06": 1.68, "DD-r²SCAN": 1.78, "HISS": 1.78, "r²SCAN": 1.67}, "longest_move_of_an_atom_Å": {"HSE06": 0.23, "DD-r²SCAN": 0.26, "HISS": 0.26, "r²SCAN": 0.24}, "part_of_each_relaxation_energy_from_ions_beyond_the_cell_eV": 0.21, "states": [{"charge": -1, "net_spin_μB": 1, "structure_in_HSE06": "One H lies between the sites, with 1 Si at 1.53 Å. A 3-fold site of N is empty, 1.71 Å from the H.", "relaxation_energy_eV": {"HSE06": 0.97, "DD-r²SCAN": 1.06, "HISS": 1.08, "r²SCAN": 0.95}, "phonon_energy_meV": {"HSE06": 46, "DD-r²SCAN": 45, "HISS": 46, "r²SCAN": 46}, "Huang_Rhys_factor": {"HSE06": 18.0, "DD-r²SCAN": 20.0, "HISS": 21.0, "r²SCAN": 18.0}}, {"charge": -2, "net_spin_μB": 0, "structure_in_HSE06": "One H lies between the sites, with 1 Si at 1.54 Å. A 3-fold site of N is empty, 1.73 Å from the H. Of the host's other atoms, these have drawn together: Si–Si from 3.05 to 2.42 Å and Si–Si from 3.05 to 2.42 Å.", "relaxation_energy_eV": {"HSE06": 1.04, "DD-r²SCAN": 1.13, "HISS": 1.14, "r²SCAN": 1.02}, "phonon_energy_meV": {"HSE06": 53, "DD-r²SCAN": 53, "HISS": 53, "r²SCAN": 53}, "Huang_Rhys_factor": {"HSE06": 17.0, "DD-r²SCAN": 19.0, "HISS": 19.0, "r²SCAN": 17.0}}], "electron_capture": {"reaction": "v_N–H_i(-1) + e⁻ → v_N–H_i(-2)", "centre": "repulsive", "energy_released_eV": {"HSE06": 2.45, "DD-r²SCAN": 2.97, "HISS": 2.73, "r²SCAN": 2.22}, "Marcus's_barrier_eV": {"HSE06": 0.52, "DD-r²SCAN": 0.81, "HISS": 0.59, "r²SCAN": 0.38}, "emitted_light_eV": {"HSE06": 1.41, "DD-r²SCAN": 1.84, "HISS": 1.59, "r²SCAN": 1.19}, "its_width_at_0_K_eV": {"HSE06": 0.61, "DD-r²SCAN": 0.62, "HISS": 0.63, "r²SCAN": 0.6}, "absorbed_light_that_frees_the_carrier_eV": {"HSE06": 3.42, "DD-r²SCAN": 4.02, "HISS": 3.81, "r²SCAN": 3.17}, "doubts_on_the_cross_section": "The coupling along the line is very weak, as it is where symmetry forbids it, so other vibrations, or a band just past the edge, may carry the capture.", "direct_multiphonon_cross_section_at_300_K_cm²": {"HSE06": 1.6e-24, "DD-r²SCAN": "under 1e-24", "HISS": "under 1e-24", "r²SCAN": 1.4e-23}, "in_HSE06": {"coupling_eV_per_u½Å": 0.001, "coupling_taken_at": "v_N–H_i(-2)", "Sommerfeld_factor_at_300_K": 0.0019, "coefficient_at_300_K_cm³_per_s": 2.2e-17, "cross_section_cm²": {"150 K": "under 1e-24", "450 K": 1.2e-23}, "its_activation_energy_near_300_K_eV": 0.12}}, "hole_capture": {"reaction": "v_N–H_i(-2) + h⁺ → v_N–H_i(-1)", "centre": "attractive", "energy_released_eV": {"HSE06": 3.31, "DD-r²SCAN": 3.98, "HISS": 3.89, "r²SCAN": 2.77}, "barrier_rests_on_an_extended_curve_in": "HSE06, DD-r²SCAN, HISS and r²SCAN", "barrier_on_the_curves_eV": {"DD-r²SCAN": "over 2.5", "HISS": "over 2.5"}, "Marcus's_barrier_eV": {"HSE06": 1.33, "DD-r²SCAN": 1.92, "HISS": 1.74, "r²SCAN": 0.81}, "emitted_light_eV": {"HSE06": 2.34, "DD-r²SCAN": 2.93, "HISS": 2.81, "r²SCAN": 1.82}, "its_width_at_0_K_eV": {"HSE06": 0.59, "DD-r²SCAN": 0.61, "HISS": 0.62, "r²SCAN": 0.58}, "absorbed_light_that_frees_the_carrier_eV": {"HSE06": 4.35, "DD-r²SCAN": 5.11, "HISS": 5.03, "r²SCAN": 3.8}, "doubts_on_the_cross_section": "In HSE06 the capture releases over three times its relaxation energy, where one vibration gives far too little, and other routes usually take over. An attractive centre often captures much faster through its hydrogen-like states.", "direct_multiphonon_cross_section_at_300_K_cm²": {"HSE06": 8.2e-23, "DD-r²SCAN": "under 1e-24", "HISS": "under 1e-24", "r²SCAN": 1.1e-19}, "in_HSE06": {"coupling_eV_per_u½Å": 0.046, "coupling_taken_at": "v_N–H_i(-1)", "Sommerfeld_factor_at_300_K": 41.0, "coefficient_at_300_K_cm³_per_s": 9.5e-16, "cross_section_cm²": {"150 K": 5.4e-23, "450 K": 2.8e-22}, "its_activation_energy_near_300_K_eV": 0.05}}, "agreement_between_methods": {"the_level_lies": {"in the gap's upper half": "HSE06, DD-r²SCAN, HISS and r²SCAN"}, "the_lower_barrier_on_the_curves_is": {"the electron's": "HSE06, DD-r²SCAN, HISS and r²SCAN"}, "the_electron's_capture_is": {"inverted": "HSE06, DD-r²SCAN, HISS and r²SCAN"}, "the_hole's_capture_is": {"inverted": "HSE06, DD-r²SCAN, HISS and r²SCAN"}, "range_of_λ_among_the_hybrids_as_percent_of_its_mean": 10}, "atoms_in_HSE06": {"orbital_that_takes_the_carrier": "By Löwdin's projections at x = 0.5 and one k-point, which can make like atoms differ, it has 26% on Si2 (mostly p), 26% on Si3 (mostly p) and 13% on Si1 (mostly p), and 2% on the half of the atoms that is furthest from the defect.", "bonds_and_near_distances_that_change_most_Å_from_-1_to_-2": ["Si1–Si3 2.654 → 2.416", "Si1–Si2 2.655 → 2.418", "Si1–N3 1.950 → 2.070", "Si1–N1 1.828 → 1.940", "Si1–N2 1.827 → 1.939", "Si2–Si3 2.938 → 3.011", "Si3–N4 1.756 → 1.794"], "shortest_distances_between_a_vacancy's_neighbours_Å": ["Si–Si 2.65 → 2.42 (3.05 in the perfect crystal)", "Si–Si 2.66 → 2.42 (3.05 in the perfect crystal)", "Si–Si 2.94 → 3.01 (2.91 in the perfect crystal)"], "columns": "atom | place at x = 0, in Å from the defect's middle | move to x = 1, in Å | moments at x = 0 and 1, in μB | Bader charges likewise", "nearest_atoms": ["H1 | 0.60 0.61 0.00 | -0.07 0.09 0.00 | 0.01 0.00 | -0.72 -0.69", "Si1 | 0.75 -0.91 0.00 | -0.22 0.08 0.00 | 0.15 0.00 | 2.62 2.65", "Si2 | -1.36 -0.25 -1.47 | 0.08 -0.03 -0.04 | 0.23 0.00 | 2.22 1.83", "Si3 | -1.36 -0.25 1.47 | 0.08 -0.03 0.04 | 0.23 0.00 | 2.22 1.83", "N1 | 1.80 -0.83 -1.49 | -0.02 0.02 0.01 | 0.03 0.00 | -2.37 -2.36", "N2 | 1.80 -0.83 1.49 | -0.02 0.02 -0.01 | 0.03 0.00 | -2.37 -2.36", "N3 | 0.70 -2.86 0.00 | -0.02 -0.03 0.00 | 0.01 0.00 | -2.33 -2.32", "N4 | -3.01 -0.85 1.46 | 0.03 0.00 0.01 | 0.01 0.00 | -2.38 -2.39"]}, "curves_in_HSE06": {"columns": "x | Q in u½Å | the cell's energy in eV above its own minimum, of v_N–H_i(-1) | of v_N–H_i(-2). Brackets mark a point that the curve leaves out, as one charge's electrons are changing their state there or before it, and a dash one that wasn't obtained.", "points": ["-2.10 | -3.53 | 2.581 | (5.842)", "-1.50 | -2.52 | 1.382 | 4.197", "-0.95 | -1.60 | 0.582 | 2.780", "-0.44 | -0.74 | 0.130 | 1.627", "0.00 | 0.00 | 0.000 | 0.833", "0.25 | 0.42 | 0.045 | 0.484", "0.50 | 0.84 | 0.183 | 0.222", "0.75 | 1.26 | 0.421 | 0.057", "1.00 | 1.68 | 0.764 | 0.000", "1.39 | 2.34 | 1.523 | 0.153", "1.77 | 2.98 | 2.513 | 0.615", "2.15 | 3.62 | (3.729) | 1.412", "2.54 | 4.27 | (5.122) | 2.608"]}, "host_crystal": {"primitive_cell_Å": ["0.0000 0.0000 -2.9061", "3.8027 -6.5865 0.0000", "-7.6055 0.0000 0.0000"], "supercell_matrix": [[0, 2, 1], [0, 1, -1], [-4, -1, 0]], "nearest_image_Å": 13.2, "means_over_directions_in_r²SCAN": {"optical_permittivity": 4.02, "static_permittivity": 7.75, "mean_longitudinal_optical_phonon_meV": 130}, "masses_of_one_band_and_valley_in_HSE06": {"electron": {"density_of_states": 0.71, "harmonic_mean": 0.47}, "hole": {"density_of_states": 1.0, "harmonic_mean": 0.96}}}, "notes_on_the_results": {"notes_with_values_in_HSE06_unless_they_name_another_method": ["This v_N–H_i(-1) lies 0.21 eV above the lowest that was found at that charge, and so is metastable. The level between the two charges' lowest states is at 3.53 eV from the valence band's edge.", "v_N–H_i(-1) is never the lowest charge (a negative U), by at least 0.60 eV: 0 and -2 are equal at 4.12 eV from the valence band's edge, though their lowest states and its own aren't all on one kind of site."]}, "run_times": ["HSE06 relaxation and search for lower electronic states in our DFT code, 4 runs (168 atoms): 17 to 27 s each on one H100.", "HSE06 in our DFT code: both charges' relaxations, the points of both curves, and the searches for lower electronic states (168 atoms): 126 s on one H100.", "HSE06 relaxation of the perfect supercell, and band edges in the primitive cell, in our DFT code (168 atoms): 27 s on one H200.", "HSE06 electron–phonon couplings with the band edges in our DFT code (168 atoms): 102 s on one H100.", "DD-r²SCAN in our DFT code: both charges' relaxations, the points of both curves, and the searches for lower electronic states (168 atoms): 156 s on one H100.", "DD-r²SCAN relaxation of the perfect supercell, and band edges in the primitive cell, in our DFT code (168 atoms): 17 s on one H200.", "HISS in our DFT code: both charges' relaxations, the points of both curves, and the searches for lower electronic states (168 atoms): 165 s on one H100.", "HISS relaxation of the perfect supercell, and band edges in the primitive cell, in our DFT code (168 atoms): 37 s on one H200.", "r²SCAN in our DFT code: both charges' relaxations, the points of both curves, and the searches for lower electronic states (168 atoms): 553 s on 32 vCPUs (AMD EPYC 9755).", "r²SCAN relaxation of the perfect supercell, and band edges in the primitive cell, in our DFT code (168 atoms): 12 s on 32 vCPUs (AMD EPYC)."]}